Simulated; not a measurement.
{"formula": "ScZr9O20", "space_group": "P1", "property": "band gap", "method": {"name": "HSE06, without phonons or spin–orbit coupling", "program": "dft", "known_error": "We have no test on such magnets, and in our tests on 44 magnetic insulators of 3d metals HSE06 missed the measured gap by 0.7 eV on average."}, "notes": ["Whether the gap is direct is left open, since the calculated cell is nearly 5 copies of a smaller one, whose bands it folds together.", "The remaining notes are on the crystal's structure and ground state.", "Without a U, r²SCAN can turn an insulating oxide or halide with moments into a metal.", "r²SCAN can give a metal moments that are too large, or that the real one lacks, and can choose the wrong order."], "caution": "The crystal's structure or ground state is in some doubt; see the notes after the results.", "values": {"band_gap_eV": 0.11, "gap_type": null, "least_direct_gap_eV": null, "sizes_of_the_largest_moments_within_atomic_spheres_μB": {"O": 0.25}}, "structure": {"cell": {"a": 6.317, "b": 7.281, "c": 8.083, "alpha": 77.34, "beta": 75.37, "gamma": 72.56}, "sites": [["Sc", "1a", -0.0025, 0.0017, 0.0007], ["Zr", "1a", 0.0001, 0.4991, 0.9997], ["Zr", "1a", 0.198, 0.8005, 0.6092], ["Zr", "1a", 0.2003, 0.2989, 0.6042], ["Zr", "1a", 0.3889, 0.6061, 0.1983], ["Zr", "1a", 0.397, 0.0996, 0.1947], ["Zr", "1a", 0.6014, 0.8979, 0.8045], ["Zr", "1a", 0.6075, 0.3958, 0.8028], ["Zr", "1a", 0.7957, 0.1985, 0.3935], ["Zr", "1a", 0.7944, 0.7019, 0.3979], ["O", "1a", 0.0223, 0.6681, 0.1668], ["O", "1a", 0.0728, 0.2258, 0.1479], ["O", "1a", 0.1063, 0.076, 0.4662], ["O", "1a", 0.1841, 0.6225, 0.4424], ["O", "1a", 0.2178, 0.4818, 0.762], ["O", "1a", 0.291, 0.0171, 0.731], ["O", "1a", 0.319, 0.8822, 0.0592], ["O", "1a", 0.381, 0.4199, 0.0394], ["O", "1a", 0.4108, 0.2731, 0.362], ["O", "1a", 0.4753, 0.8244, 0.3409], ["O", "1a", 0.5203, 0.6747, 0.6605], ["O", "1a", 0.5821, 0.2282, 0.6352], ["O", "1a", 0.6117, 0.0879, 0.9556], ["O", "1a", 0.6794, 0.6187, 0.9413], ["O", "1a", 0.7057, 0.4814, 0.2653], ["O", "1a", 0.7774, 0.0161, 0.2392], ["O", "1a", 0.8126, 0.8778, 0.5622], ["O", "1a", 0.8867, 0.4246, 0.538], ["O", "1a", 0.9259, 0.279, 0.8583], ["O", "1a", 0.9764, 0.8208, 0.8432]], "relaxed_in": "r²SCAN", "starting_structure": "a calculated one from the Materials Project"}, "ground_state": {"method": "r²SCAN", "program": "dft", "energy_above_hull_meV_per_atom": 74, "band_gap_eV": 0.0, "magnetic_order": "ferromagnetic", "kind_of_order_is_decided_in_this_method": false}, "notes_on_the_results": {"notes": ["The remaining notes are on the crystal's structure and ground state.", "The magnetic order is undecided, since the lowest states are too close to rank with confidence.", "The ground state's Fermi level lies about 0.2 eV below a gap of about 4.4 eV, with 1 hole between them for every 30 atoms. A functional without exact exchange, or a high symmetry, can spread out a carrier that the real crystal traps."]}, "run_times": {"this_property": ["HSE06 single point with band energies, 3 runs (30 atoms, 60 k-points, spin-polarised): from 3.2 min (bands at 7 k-points) to 3.7 min (bands at 13 k-points) on 32 vCPUs (AMD EPYC), summing to 11 min."]}}